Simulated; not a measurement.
{"formula": "Sc2GaSb", "space_group": "Cmcm", "property": "optical response and colour of a metal", "method": {"name": "r²SCAN", "program": "dft", "known_error": "In our tests on 21 metals, its reflectance near 633 nm missed the measured one by 4 percentage points in the median, but by 19 to 28 in copper, TiN and AuAl₂, and in an earlier test by 38 in VN."}, "notes": ["The spectrum is that of independent particles, without local fields or spin–orbit coupling. The free electrons' damping isn't calculated, but taken as 0.1 eV. The transitions between bands are smeared by 0.1 eV, and their lifetimes, which would smooth peaks and dips, are left out.", "A reflectance is a flat surface's at normal incidence, and the colour is that of its mirror reflection in daylight. They and ε are means over polarisations. The film is free-standing and has that mean ε, and the sunlight is AM1.5G. The sphere is far smaller than the wavelength, and a value for a range is a mean over photon energy.", "The lowest plasmon is taken as the first energy at which ε₁ rises through zero with an ε₂ under 2, or under 5 if that zero is sharp. The strongest peak of energy loss can lie far higher. Over 8 eV ε₁ often grazes zero, so the plasmon can be many eV wide, and another zero could have counted. Its energy hasn't been tested against measurement."], "values": {"unscreened_plasma_energy_of_free_electrons_eV": 2.47, "least_unscreened_plasma_energy_over_polarisations_eV": 1.55, "polarisation_of_plasmon_and_onset": "along a", "lowest_plasmon_eV": 15.07, "interband_onset_eV": null, "reflectance_percent": {"450 nm": 41, "550 nm": 48, "633 nm": 48, "650 nm": 48}, "permittivity_at_633_nm": {"ε1": 6.1, "ε2": 19}, "interband_ε2": {"0.5 eV": 17, "0.75 eV": 22, "1 eV": 21, "1.25 eV": 18, "1.5 eV": 18, "2 eV": 19, "3 eV": 12, "5 eV": 9.4}, "colour_CIELAB": {"L*": 74, "a*": -1, "b*": 6, "C*": 6}, "sunlight_absorbed_by_an_opaque_piece_percent": 52, "daylight_through_a_10_nm_film_percent": 28, "width_of_hyperbolic_range_eV": 0.0, "absorption_of_a_small_sphere_in_water_um2_per_um3": {"400 to 700 nm": 15, "700 to 1350 nm": 5.5}, "mean_interband_ε2_from_800_to_2500_nm": 20}, "structure": {"cell": {"a": 4.155, "b": 21.854, "c": 4.024}, "sites": [["Sc", "4c", 0, 0.0583, 0.25], ["Sc", "4c", 0, 0.324, 0.25], ["Ga", "4c", 0, 0.4621, 0.25], ["Sb", "4c", 0, 0.1882, 0.25]], "relaxed_in": "r²SCAN", "starting_structure": "a calculated one from the Alexandria database"}, "ground_state": {"method": "r²SCAN", "program": "dft", "energy_above_hull_meV_per_atom": 41, "magnetic_order": "none"}, "notes_on_the_results": {"notes": ["The free electrons' plasma energy is 2.47 eV (2.8 along a, 1.6 along b and 2.8 along c). The plasmon is given for light polarised along a, where the crystal conducts best. That polarisation's ε₁ first rises through zero at 0.54 eV, but with an ε₂ of 23 that is too damped to count as a plasmon. The lowest zero that is sharp, or has little loss, is the plasmon at 15.07 eV.", "Up to 8 eV, the mean ε₂ of the transitions between bands has a local peak of 23 at 0.9 eV. For light polarised along a, the ε₂ of the transitions between bands is already over 1 at 0.3 eV, the lowest energy that is looked at, so no onset is given. A clear window, in which it stays under 1 just above the plasmon, is looked for only where the plasmon lies under 5 eV.", "At 633 nm, by axis, ε is 6.6 + 14i along a, 7.7 + 25i along b and 4.1 + 17i along c. Depending on the polarisation, it reflects 42% along a, 53% along b and 48% along c, a contrast of 11 points.", "The absorption of a small sphere of it in water has no strong, clear peak between 0.5 and 5 eV, but rises to 54 μm² per μm³ by 5 eV. The sphere's plasmon needs ε₁ near −3.5 and a small ε₂.", "From 4.29 eV to 4.92 eV, ε₁ is negative for one polarisation and positive for another, and that is the widest of several such stretches. But to count as hyperbolic it has to be larger in size than ε₂ in both, and no such range is 0.05 eV wide. Within that stretch it comes nearest at 4.74 eV, where ε is −0.30 + 10i along a, 1.0 + 9.6i along b and −1.1 + 10i along c."]}, "run_times": {"this_property": ["r²SCAN single point with independent-particle optics (8 atoms, 324 k-points, 124 bands, k·p interpolation between the k-points): 2.3 min on 4 vCPUs (AMD EPYC)."]}}